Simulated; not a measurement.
{"material": "amorphous Ta₀.₇Y₀.₃O₂.₂ on SiGe", "family": "amorphous insulators on silicon, germanium and other cubic channels", "design": {"channel": "SiGe", "host": "Ta", "guest": "Y", "share": 0.3, "nitrogen": 0}, "what": "one cell of amorphous Ta₀.₇Y₀.₃O₂.₂", "formula": "Ta21Y9O66", "method": "Quenched from the melt with the learned potential PET-MAD, which also gave the vibrations, and relaxed with its cell in r²SCAN (our DFT code). The gap with vibrations is from one snapshot, so its difference from the gap at rest is noisy. A gap is at Γ. It passes over one filled level for every 20 anions, and up to as many empty ones that are spread over fewer than ten atoms. The optical permittivity is from r²SCAN in VASP.", "check_against_measurements": {"summary": "This method failed its check, against internal photoemission from one group on 12 channels and photoemission from seven groups on silicon. Between channels, a change in the insulator's conduction edge over the channel's valence edge was 0.68 eV off (root mean square), where 0.5 was allowed and predicting no change gives 0.70. A change of insulator was 0.69 eV off for electrons, against 0.64, and 0.87 for holes, against 0.92. Without silica, both were about twice as far off as predicting no change. Against internal photoemission, the conduction edges of insulators other than silica lay 0.5 eV too low on silicon, on average, and 0.5 eV too high on germanium. Barriers for holes were 0.7 eV too high on average, and Al₂O₃'s and HfO₂'s on silicon 0.9 to 2.3 eV too high. Nine of the alloy channels weren't compared, SiGe among them. The channel's gap, which the barrier for electrons subtracts, is unchecked, as are the density, the permittivity and the bonds.", "properties": {}}, "caveats": ["By our own rule, a cell is partly crystallised if its cations' strongest Bragg peak is over half a perfect crystal's. Glassy ones have 0.15 to 0.4 of it, and some lie between.", "The hybrid's gaps of these glasses can miss those of real films by about 2 eV either way. Silica's is 9.9 eV against a measured 8.9 (Afanas'ev and Stesmans, 2000)."], "quench_ps": 14.1, "partly_crystallised": false, "density_g_cm3": 6.827, "optical_permittivity_zz": 3.889, "gap_ev": {"r2scan": 4.089, "hse06": 5.172, "dielectric_dependent_pbe0": 6.008, "dielectric_dependent_pbe0_with_vibrations": 5.793}, "cations": {"Ta": {"anions_around": 5.571, "median_bond_angstrom": 1.965}, "Y": {"anions_around": 7.333, "median_bond_angstrom": 2.359}}, "largest_force_left_ev_angstrom": 0.038, "structure_from_learned_potential": {"lattice_angstrom": [[11.127, 0.0, 0.0], [0.0, 11.127, 0.0], [0.0, 0.0, 11.127]], "sites_fractional": [["Ta", 0.9518, 0.5462, 0.5049], ["O", 0.2227, 0.8802, 0.5875], ["O", 0.7373, 0.348, 0.4657], ["O", 0.2083, 0.5536, 0.0479], ["Ta", 0.1514, 0.0249, 0.2352], ["Y", 0.6289, 0.4819, 0.3576], ["Y", 0.5472, 0.3105, 0.8715], ["Ta", 0.6259, 0.0261, 0.9875], ["O", 0.4294, 0.1089, 0.647], ["O", 0.9876, 0.3763, 0.3952], ["O", 0.6663, 0.6448, 0.2327], ["Ta", 0.0958, 0.6559, 0.1342], ["O", 0.0983, 0.835, 0.1851], ["O", 0.5574, 0.0618, 0.1523], ["O", 0.196, 0.283, 0.8304], ["Y", 0.3447, 0.2755, 0.394], ["Ta", 0.2935, 0.2066, 0.7006], ["O", 0.6561, 0.0289, 0.6168], ["Ta", 0.6921, 0.7327, 0.5837], ["O", 0.045, 0.9837, 0.3616], ["O", 0.7095, 0.7902, 0.4227], ["O", 0.379, 0.6208, 0.6966], ["O", 0.318, 0.7105, 0.4746], ["O", 0.6918, 0.254, 0.7034], ["O", 0.4986, 0.8365, 0.2512], ["Ta", 0.5257, 0.9816, 0.7207], ["O", 0.1511, 0.7709, 0.7771], ["O", 0.5046, 0.3112, 0.2559], ["Y", 0.6178, 0.1855, 0.513], ["Ta", 0.8178, 0.7177, 0.2912], ["Ta", 0.6315, 0.2282, 0.1949], ["O", 0.6353, 0.7131, 0.7527], ["O", 0.5065, 0.3492, 0.5086], ["O", 0.3191, 0.4681, 0.5265], ["Ta", 0.1182, 0.9294, 0.7204], ["Ta", 0.0782, 0.3433, 0.24], ["O", 0.059, 0.0476, 0.0912], ["Ta", 0.2925, 0.5613, 0.3806], ["O", 0.3124, 0.0327, 0.1437], ["O", 0.4604, 0.1032, 0.3816], ["Ta", 0.0363, 0.6461, 0.8135], ["O", 0.5814, 0.481, 0.7682], ["O", 0.8645, 0.1456, 0.4912], ["O", 0.9436, 0.7519, 0.4182], ["O", 0.2289, 0.4104, 0.3058], ["O", 0.182, 0.1883, 0.2842], ["Y", 0.8302, 0.0026, 0.7547], ["O", 0.204, 0.0674, 0.7764], ["O", 0.5168, 0.8368, 0.5896], ["O", 0.0349, 0.4953, 0.184], ["O", 0.5161, 0.1031, 0.8654], ["O", 0.5664, 0.5848, 0.5354], ["Y", 0.1392, 0.7992, 0.4057], ["O", 0.3854, 0.381, 0.9649], ["Y", 0.0761, 0.1478, 0.924], ["Ta", 0.4668, 0.4794, 0.6237], ["O", 0.2294, 0.231, 0.5565], ["O", 0.4059, 0.3346, 0.7259], ["O", 0.4159, 0.6632, 0.0817], ["O", 0.7099, 0.1425, 0.3254], ["O", 0.2131, 0.6643, 0.263], ["O", 0.0545, 0.7228, 0.9788], ["O", 0.932, 0.4079, 0.6191], ["O", 0.1047, 0.5807, 0.4469], ["O", 0.0037, 0.9578, 0.8589], ["Ta", 0.7054, 0.5939, 0.8437], ["O", 0.8289, 0.8832, 0.2414], ["Ta", 0.3629, 0.774, 0.6316], ["Ta", 0.424, 0.9857, 0.262], ["Ta", 0.8397, 0.325, 0.7317], ["O", 0.655, 0.9401, 0.8266], ["Ta", 0.2241, 0.4131, 0.9573], ["O", 0.9228, 0.1957, 0.8013], ["O", 0.8665, 0.6586, 0.8495], ["O", 0.8023, 0.85, 0.6313], ["Y", 0.8647, 0.9466, 0.4457], ["O", 0.6484, 0.2205, 0.0211], ["O", 0.1122, 0.5014, 0.8437], ["Y", 0.9409, 0.8847, 0.0656], ["O", 0.0093, 0.6354, 0.6484], ["O", 0.6483, 0.6252, 0.9924], ["O", 0.9943, 0.9691, 0.62], ["O", 0.3877, 0.8848, 0.766], ["O", 0.5777, 0.8687, 0.0266], ["O", 0.4417, 0.5418, 0.3199], ["Ta", 0.5516, 0.7261, 0.1201], ["O", 0.7428, 0.351, 0.2326], ["O", 0.7937, 0.6025, 0.5952], ["Ta", 0.8505, 0.2633, 0.3721], ["O", 0.793, 0.4287, 0.8524], ["O", 0.2749, 0.9361, 0.3389], ["O", 0.1343, 0.308, 0.0599], ["O", 0.9183, 0.6867, 0.1552], ["O", 0.9495, 0.2299, 0.2272], ["O", 0.7931, 0.0177, 0.9865], ["O", 0.8336, 0.5581, 0.3739]]}, "structure_after_r2scan": {"lattice_angstrom": [[10.822, -0.082, 0.071], [-0.082, 11.339, -0.202], [0.071, -0.202, 11.214]], "sites_fractional": [["Ta", 0.9478, 0.5248, 0.5058], ["O", 0.215, 0.8829, 0.5776], ["O", 0.7395, 0.3551, 0.4626], ["O", 0.2159, 0.5447, 0.0563], ["Ta", 0.1466, 0.0315, 0.2357], ["Y", 0.6312, 0.4857, 0.3552], ["Y", 0.5558, 0.3093, 0.8653], ["Ta", 0.6209, 0.0269, 0.9821], ["O", 0.4287, 0.1175, 0.6463], ["O", 0.9872, 0.3745, 0.3954], ["O", 0.6618, 0.6474, 0.2351], ["Ta", 0.1018, 0.6552, 0.1345], ["O", 0.1019, 0.8335, 0.1844], ["O", 0.5549, 0.0682, 0.1468], ["O", 0.1909, 0.2815, 0.8364], ["Y", 0.3399, 0.2817, 0.3972], ["Ta", 0.2886, 0.2122, 0.6997], ["O", 0.6494, 0.0213, 0.6017], ["Ta", 0.6922, 0.7265, 0.5889], ["O", 0.0356, 0.9927, 0.3586], ["O", 0.7086, 0.7867, 0.4324], ["O", 0.3755, 0.6185, 0.7021], ["O", 0.3122, 0.7086, 0.4845], ["O", 0.6905, 0.2484, 0.7014], ["O", 0.5045, 0.8493, 0.2524], ["Ta", 0.5187, 0.985, 0.7125], ["O", 0.1693, 0.7657, 0.7579], ["O", 0.4947, 0.3161, 0.2507], ["Y", 0.6166, 0.1851, 0.5116], ["Ta", 0.8189, 0.7224, 0.2909], ["Ta", 0.6257, 0.2357, 0.1879], ["O", 0.648, 0.7077, 0.7606], ["O", 0.5058, 0.3497, 0.5114], ["O", 0.3145, 0.4694, 0.5256], ["Ta", 0.1261, 0.9322, 0.7187], ["Ta", 0.0793, 0.347, 0.2328], ["O", 0.0536, 0.0415, 0.0918], ["Ta", 0.288, 0.5627, 0.3851], ["O", 0.3108, 0.0323, 0.1422], ["O", 0.4581, 0.1117, 0.3809], ["Ta", 0.0574, 0.6401, 0.8104], ["O", 0.5841, 0.4817, 0.7665], ["O", 0.8504, 0.1481, 0.4853], ["O", 0.9437, 0.7778, 0.4049], ["O", 0.2288, 0.4124, 0.3065], ["O", 0.1808, 0.1928, 0.2825], ["Y", 0.835, 0.9912, 0.7689], ["O", 0.1994, 0.0755, 0.7752], ["O", 0.5131, 0.823, 0.6108], ["O", 0.0353, 0.4945, 0.1851], ["O", 0.5135, 0.1042, 0.862], ["O", 0.5693, 0.5821, 0.5399], ["Y", 0.1421, 0.8083, 0.3974], ["O", 0.3979, 0.3785, 0.9695], ["Y", 0.0756, 0.1454, 0.932], ["Ta", 0.4649, 0.4793, 0.6266], ["O", 0.2222, 0.2351, 0.5587], ["O", 0.4008, 0.3417, 0.7281], ["O", 0.4172, 0.6724, 0.0884], ["O", 0.7009, 0.1522, 0.316], ["O", 0.2149, 0.6653, 0.2674], ["O", 0.0762, 0.717, 0.9778], ["O", 0.9313, 0.3903, 0.6227], ["O", 0.0928, 0.5847, 0.4428], ["O", 0.0101, 0.9402, 0.86], ["Ta", 0.7139, 0.5905, 0.8465], ["O", 0.809, 0.8717, 0.2214], ["Ta", 0.3458, 0.7672, 0.6436], ["Ta", 0.4254, 0.9937, 0.26], ["Ta", 0.8439, 0.3125, 0.7381], ["O", 0.6439, 0.9401, 0.8191], ["Ta", 0.2339, 0.4102, 0.9592], ["O", 0.9224, 0.1848, 0.8088], ["O", 0.8827, 0.6481, 0.8526], ["O", 0.8049, 0.8466, 0.6377], ["Y", 0.8585, 0.9484, 0.4634], ["O", 0.6494, 0.22, 0.0161], ["O", 0.1391, 0.5039, 0.8434], ["Y", 0.9442, 0.8731, 0.0629], ["O", 0.0201, 0.6031, 0.6536], ["O", 0.6566, 0.6329, 0.9942], ["O", 0.9955, 0.9793, 0.6287], ["O", 0.3642, 0.904, 0.7574], ["O", 0.5752, 0.8728, 0.024], ["O", 0.4414, 0.5459, 0.3249], ["Ta", 0.558, 0.7354, 0.1219], ["O", 0.7417, 0.3549, 0.2311], ["O", 0.8011, 0.6016, 0.5958], ["Ta", 0.8457, 0.2611, 0.3672], ["O", 0.7896, 0.4189, 0.8559], ["O", 0.2719, 0.9476, 0.3379], ["O", 0.1374, 0.3066, 0.0611], ["O", 0.9224, 0.6814, 0.1535], ["O", 0.9467, 0.2334, 0.2211], ["O", 0.7932, 0.0133, 0.9775], ["O", 0.8363, 0.5653, 0.376]]}, "run_times": ["r²SCAN and HSE06 on the channel's crystal in our DFT code (8 atoms): 40 s on 16 vCPUs (AMD EPYC).", "melt, quench and vibrations of the glass with PET-MAD, 6 runs (96 atoms): 1,650 to 1,811 s each on 4 vCPUs (AMD EPYC).", "r²SCAN relaxation of the glass in our DFT code, 6 runs (96 atoms): 253 to 549 s each on 16 vCPUs (AMD EPYC, Intel Xeon).", "levels of the glass in our DFT code, once with HSE06 and twice with dielectric-dependent PBE0, 6 runs (96 atoms): 205 to 773 s each on 16 vCPUs (AMD EPYC, Intel Xeon).", "melt and quench of the insulator on the channel with PET-MAD, 10 runs (219 atoms): 651 to 1,032 s each on 16 vCPUs (AMD EPYC, Intel Xeon).", "r²SCAN relaxation of the stack in our DFT code, 10 runs (219 atoms): 188 to 1,100 s each on 16 vCPUs (AMD EPYC, Intel Xeon)."]}